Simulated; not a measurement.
{"formula": "TiZn2", "space_group": "P6_3/mmc", "property": "surface energy and work function", "of": {"face": "(1 0 -1 1)", "terminations": ["2 Zn, with Zn at 0.30 Å beneath it as cut", "Ti, with TiZn at 0.65 Å beneath it as cut"]}, "method": {"name": "r²SCAN on a slab", "program": "dft", "known_error": "In our r²SCAN tests on four faces of Fe and Ni, work functions were 0.25 to 1.0 eV too low, and Fe's mean surface energy matched measurement; other magnets' are untested."}, "notes": ["Those differ slightly, which adds to the error of any difference between the runs, and can by itself fail a check.", "The slab was started in the crystal's magnetic order, and no other was tried at the face.", "The surface stress is rough: in our test on one face of a metal, it went from 0.8 to 1.9 N/m with the mesh and the thickness.", "The moments are sizes, for each element's outermost atoms, however deep those lie. Each is within a sphere whose radius is about 0.4 of its atom's shortest bond, so a change in that bond at the face changes the value by that alone.", "The cut breaks 41.1 Ti–Zn (2.92 to 2.95 Å), 15.2 Zn–Zn (2.44 to 2.58 Å) and 6.5 Ti–Ti (3.09 Å) bonds per nm², for the two new faces together.", "The slab's two sides differ, so its energy and stress are their means, and any pair of numbers is in the order of the terminations.", "The slab is bare and stoichiometric. A learned potential (PET-OMat) chose its cut and starting positions, from which r²SCAN relaxed it, with its middle held. A reconstruction may have been missed, and no other thickness was tried.", "The remaining notes are on the crystal's structure and ground state.", "r²SCAN can give a metal moments that are too large, or that the real one lacks, and can choose the wrong order."], "values": {"mean_surface_energy_J_per_m2": 1.83, "work_function_eV": [4.53, 3.75], "mean_tensile_surface_stress_averaged_over_directions_N_per_m": 1.5, "outer_atoms_move_out_from_slab_middle_A": [{"Zn": -0.05}, {"Ti": -0.29}], "moment_within_spheres_of_topmost_atoms_μB": [{"Ti": 1.03}, {"Ti": 1.17}], "their_moment_within_spheres_in_the_crystal_μB": [{"Ti": 1.09}, {"Ti": 1.09}]}, "structure": {"cell": {"a": 5.022, "c": 8.108}, "sites": [["Ti", "4f", "1/3", "2/3", 0.0654], ["Zn", "2a", 0, 0, 0], ["Zn", "6h", 0.8287, 0.6574, 0.25]], "relaxed_in": "r²SCAN", "starting_structure": "a measured one from the Crystallography Open Database", "slab": {"atoms": 36, "thickness_A": 11.5, "surface_cell": {"a": 5.02, "b": 9.54, "gamma": 74.7}}}, "ground_state": {"method": "r²SCAN", "program": "dft", "energy_above_hull_meV_per_atom": 0, "magnetic_order": "ferromagnetic"}, "notes_on_the_results": {"notes": ["Another cut of this face gives 1.82 J/m², as the mean of its two sides.", "Another cut of this face gives 1.81 J/m²."]}, "run_times": {"this_property": ["The learned potential PET-OMat, first guess at the structure, which DFT may not use (12 atoms): 10 s on 4 vCPUs (Intel Xeon).", "The learned potential PET-OMat, screening and relaxations of candidate slabs, 4 runs (at most 96 atoms): from 47 s (1 face) to 3.3 min (12 faces) on 16 vCPUs, summing to 6.4 min.", "r²SCAN relaxation in a fixed cell, 6 runs (spin-polarised, cell with vacuum): from 55 s (24 atoms, 64 k-points, 5 steps) to 7.0 min (72 atoms, 16 k-points, 4 steps) on 16 vCPUs (AMD EPYC), summing to 21 min.", "r²SCAN single point, 8 runs (spin-polarised): from 18 s (12 atoms, 968 k-points) to 6.1 min (72 atoms, 36 k-points, cell with vacuum) on 16 vCPUs (AMD EPYC), summing to 18 min.", "r²SCAN single point (72 atoms, 36 k-points, spin-polarised, cell with vacuum): 7.3 min on 32 vCPUs (AMD EPYC).", "r²SCAN single point (36 atoms, 66 k-points, spin-polarised, cell with vacuum): 13 min on 16 vCPUs (AMD EPYC).", "Together these used 19 vCPU-hours.", "These runs were for 6 cuts of its faces together."]}}